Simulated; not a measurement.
{"formula": "Ti3TaS8", "space_group": "R-3m", "property": "one free layer's structure and bands, and the energy to peel it off the crystal", "method": {"name": "r²SCAN+rVV10", "program": "dft", "known_error": "In our tests its exfoliation energies lay within the wide scatter of measurements for three crystals and 35% under the one measurement for a fourth, and of gapless layers only graphene has been compared, whose work function it put 0.3 eV too low."}, "notes": ["The layer's values leave out spin–orbit coupling.", "The shortest contact between the crystal's layers is S–S.", "The layer was relaxed with about 14 Å of vacuum between its images, keeping its symmetry, and wasn't tested for distortions or unstable vibrations. Its cell is converged to about 0.3% by its stress, with any steps made between relaxations in fixed cells.", "The space group and the ground state are the bulk crystal's, as are the sizes of the errors in the later notes, though their warnings about the method hold for the layer too."], "caution": "Some of these results are doubtful; see the notes after them.", "values": {"exfoliation_energy_meV_per_Å2": 19.9, "exfoliation_energy_meV_per_atom": 67, "exfoliation_energy_from_a_better_stacking_meV_per_Å2": 22.4, "layer_band_gap_eV": 0.0, "layer_states_at_fermi_level_per_eV_per_atom": 0.44, "layer_work_function_eV": 5.61, "layer_magnetic_order": "none", "layer_thickness_between_outermost_nuclei_Å": 2.89, "layer_strain_when_freed_percent": 0.0, "layer_spacing_in_the_crystal_Å": 5.95, "shortest_contact_between_layers_Å": 3.62}, "structure": {"free_layer": {"layer_group_in_its_standard_setting": "p-3m1", "cell": {"a": 6.799, "b": 6.799, "gamma": 120.0}, "columns": ["element", "x", "y", "height_Å"], "atoms": [["Ti", 0.0, 0.5, 0.0], ["Ti", 0.5, 0.0, 0.0], ["Ti", 0.5, 0.5, 0.0], ["Ta", 0.0, 0.0, 0.0], ["S", 0.1675, 0.3349, -1.446], ["S", 0.1675, 0.8326, -1.446], ["S", 0.6651, 0.8326, -1.446], ["S", 0.6667, 0.3333, -1.414], ["S", 0.3333, 0.6667, 1.414], ["S", 0.3349, 0.1674, 1.446], ["S", 0.8326, 0.1674, 1.446], ["S", 0.8326, 0.6651, 1.446]], "relaxed_in": "r²SCAN+rVV10"}, "bulk_crystal": {"cell": {"a": 6.799, "c": 17.841}, "sites": [["Ti", "9d", 0.5, 0, 0.5], ["Ta", "3b", 0, 0, 0.5], ["S", "6c", 0, 0, 0.2459], ["S", "18h", 0.1659, 0.8341, 0.0857]], "relaxed_in": "r²SCAN+rVV10", "starting_structure": "a guess, made by putting other elements into a known structure and scaling its cell"}}, "ground_state": {"method": "r²SCAN+rVV10", "program": "dft", "energy_above_hull_meV_per_atom": 7, "magnetic_order": "none"}, "notes_on_the_results": {"notes": ["By an estimate from runs of rigid layers, the crystal would gain 2.4 meV/Å² by sliding its layers to another stacking.", "The remaining notes are on the crystal's structure and ground state.", "The crystal's relaxation began in space group C2/m with 12 atoms in the primitive cell, and ended within 0.03 Å of the higher symmetry of space group R-3m."]}, "run_times": {"this_property": ["r²SCAN+rVV10 single point, 11 runs (12 atoms): from 9 s (64 k-points, cell with vacuum) to 27 s (704 k-points) on 16 vCPUs (AMD EPYC), summing to 3.4 min.", "r²SCAN+rVV10 single point (12 atoms, 64 k-points, cell with vacuum): 11 s on 4 vCPUs (AMD EPYC).", "r²SCAN+rVV10 relaxation in a fixed cell, 2 runs (12 atoms, 64 k-points, cell with vacuum): 6 s (4 steps) and 11 s (3 steps) on 16 vCPUs (AMD EPYC).", "r²SCAN+rVV10 single point with band energies (12 atoms, 64 k-points, bands at 57 k-points, cell with vacuum): 11 s on 16 vCPUs (AMD EPYC).", "Together these used 62 vCPU-minutes."]}}